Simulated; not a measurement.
{"formula": "BiCdS2Cl", "space_group": "Pnma", "property": "Bader charges", "method": {"name": "r²SCAN, with Bader's analysis of the density", "program": "our DFT code", "known_error": "In our tests on over 100 crystals, our DFT code's and VASP's mean charges of an element differed by 0.01 e in the median, and by about 0.3 e at most, in perchlorates, where our DFT code's match a calculation with all the electrons."}, "notes": ["A Bader charge is not an oxidation state: in a salt it's usually smaller, and in an alloy it also counts how the atoms share the space.", "Our own script averages the atoms' charges, and gives any maximum of the density on a bond between two like atoms of a non-metal or metalloid to those atoms.", "The values leave out spin–orbit coupling.", "The remaining notes are on the crystal's structure and ground state.", "Without spin–orbit coupling, the gap in r²SCAN of a compound of Pb, Bi or Po can be far wider than the real one, as it is in PbTe and Bi₂Te₃.", "With spin–orbit coupling a gap in r²SCAN is usually too narrow, so it needn't be nearer the real one than the gap without."], "structure": {"cell": {"a": 9.566, "b": 3.991, "c": 12.67}, "sites": [["Bi", "4c", 0.1952, 0.25, 0.0278], ["Cd", "4c", 0.4984, 0.25, 0.7624], ["S", "4c", 0.2538, 0.25, 0.6685], ["S", "4c", 0.447, 0.25, 0.3886], ["Cl", "4c", 0.0701, 0.25, 0.3923]], "relaxed_in": "r²SCAN", "starting_structure": "a measured one from the Crystallography Open Database"}, "values": {"mean_charges_e": {"Bi": 1.4, "Cd": 1.09, "S": -0.9, "Cl": -0.69}, "mean_basin_volumes_Å3": {"Bi": 23.0, "Cd": 16.7, "S": 26.4, "Cl": 28.5}}, "ground_state": {"method": "r²SCAN", "program": "our DFT code", "energy_above_hull_meV_per_atom": 0, "magnetic_order": "none"}, "run_times": {"this_property": ["Our DFT code, r²SCAN single point with Bader charges (20 atoms, 84 k-points): 41 s on 4 vCPUs (AMD EPYC)."]}}